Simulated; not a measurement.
{"formula": "Ge", "crystal": "Ge", "space_group": "Fd-3m", "property": "how much a point defect lowers the lattice thermal conductivity", "of": {"defect": "Mn on Ge's site", "site": "8a (0.125, 0.125, 0.125)", "charge": 0, "unpaired_electrons": 3, "guest's_distance_from_that_site_in_r²SCAN_Å": 0.03, "masses_amu": {"Mn": 54.9, "Ge": 72.6}, "1e20_per_cm3_as_percent_of_the_atoms": 0.23}, "series": ["Defects on Ge's site in Ge, at a charge of 0, as scatterers of heat", "Mn on Ge's site in Ge, at each charge, as a scatterer of heat", "Mn on Ge's site in different crystals, at a charge of 0, as a scatterer of heat"], "method": {"programs": "VASP 6.6.1 for the forces, phono3py 4.13 for three-phonon scattering and the Boltzmann equation, FourPhonon 1.3 for four-phonon scattering, and our own scripts for the sum over the three lowest branches, isotope scattering (by Tamura's formula), relaxations, force constants and T-matrix", "steps": ["The defect's spin and starting structure were taken from a separate search of ours in VASP, among several structures.", "It was relaxed in r²SCAN in supercells of 64 and 216 sites, and from r²SCAN's structure in HSE06 and in PBEsol in 64, each at that method's own lattice constants, with its spin held. Since one k-point can distort a defect in the small supercell, r²SCAN relaxed it there with 4 symmetric ones, and the force that one alone then leaves was taken out of the other two methods' relaxations. Its distances and stretching constants are given for the large supercell in r²SCAN, and for the small one in the other two. ", "In each of those, force constants were calculated for the guest and its first neighbours, and for any far-moved or spin-bearing atoms and their neighbours, by moves of ±0.02 Å, with symmetry used for equivalent atoms. In r²SCAN's small supercell that was done for the nearest 17 atoms, out to about the second neighbours, and every method takes the outer ones' part from there. HSE06 and PBEsol take the change from the small supercell to the large one from r²SCAN. Further out, to about 11 Å, the change in the force constants comes from the defect's strain and the pure crystal's third-order constants.", "Each phonon's rate of scattering is the T-matrix's, which holds to all orders for one defect in an endless crystal (after Mingo and others, 2010). It's averaged over the defect's orientations, multiplied by the concentration, and added to the phonon's other rates. A rate that is given for a frequency is a weighted mean over the phonons within about 12% of it, each scaled to it as the fourth power (or within about 20% and as the square, for the pure crystal's). So near a sharp resonance it can be far from the rate at that very frequency. Mass and bonds interfere, so their separate parts don't add up to the whole. A resonance here is a frequency at which one scattering channel's phase shift rises through an odd multiple of π/2, where that channel scatters as strongly as it can. It may be sharp or very broad, and is counted only if the shift goes on by at least 0.1π before it falls back. The shifts are found with the crystal's spectrum smoothed over about 0.2% of its highest frequency, so a resonance that needs a sharper feature of that spectrum, such as a flat band's edge, isn't counted. In 200 tests on coarser grids of frequencies and wavevectors, 96% gave the same result within 3%. In the others the lowest resonance moved by up to 60%, or was found on only one grid.", "The pure crystal was relaxed in each method, at 0 K and with no thermal expansion. HSE06's was relaxed in r²SCAN with the hybrid's change in the forces and stress added, as found in a supercell of 64 atoms.", "Its harmonic force constants come from moving each atom by ±0.02 Å, in r²SCAN in a supercell of 216 atoms. HSE06's and PBEsol's are those, plus the method's own difference from r²SCAN in 64 atoms. Each supercell has one k-point, away from Γ, and a cutoff of 420 eV. The host's Ge has its d shell in the PAW core.", "Its third- and fourth-order constants were fitted to the forces in small, randomly shaken supercells, in r²SCAN and in PBEsol. HSE06 has no fit of its own. It takes r²SCAN's, with the third order multiplied by 1.01, the ratio of the two methods' cubic forces in one shaken supercell.", "The conductivity is the lattice's alone, with three-phonon, four-phonon and natural isotope scattering, and is a mean over directions unless one is named. Relaxation times were summed over a mesh of 29,791 wavevectors, except in the three lowest branches, which our own script summed over 6,000 distinct ones that crowd towards Γ. There the three- and four-phonon rates are interpolated, with the three-phonon ones near Γ calculated on meshes two and four times as fine. For longer waves than were calculated, both are taken to fall as the square of the frequency. What the full solution of the Boltzmann equation adds to the relaxation times' result was taken from a mesh of 9,261 wavevectors, and the tunnelling between branches was added."], "known_error": "This method missed our pass mark against measurements at 300 K. For 11 impurities that give few free carriers, r²SCAN's added thermal resistivity is typically off by a factor of 1.6, either way, where the mark was 1.5. The worst three are off by 2.5 to 3, and the conductivity itself typically by 22%. Of 21 pairs of their samples that differ clearly, 15 are in the right order. A twelfth impurity gave no result. The change in the force constants is cut off beyond the nearest atoms, in every method alike. Against r²SCAN's own forces for a frozen sound wave, on ten dopants, that put the bonds' part of the scattering off by about 10% in the middle of the acoustic band, and by a typical factor of 1.5 (2.7 at worst) at the lowest frequencies tested, either way. Against published calculations of 12 defects, r²SCAN's added resistivity is within 40% for nine. For three shallow dopants it's about two to four times smaller than theirs, which we haven't explained."}, "results": {"r²SCAN": {"mean_conductivity_at_300_K_W_per_m_K": {"pure": 57.9, "1e17 per cm³": 57.7, "1e18 per cm³": 56.3, "1e19 per cm³": 47.9, "1e20 per cm³": 27.7, "1e21 per cm³": 9.5}, "defects_per_cm3_that_lower_it_by": {"a tenth": 4.6e+18, "half": 8.8e+19}, "with_1e20_defects_per_cm3": {"fall_at_300_K_percent": 52, "added_thermal_resistivity_at_300_K_m_K_per_kW": 19, "conductivity_at_300_K_with_part_of_the_scattering_W_per_m_K": {"the change of mass alone": 56.7, "the change of the bonds alone": 27.3}, "other_conductivities_W_per_m_K": {"at 200 K": {"pure": 90.7, "with_defects": 36.7}, "at 400 K": {"pure": 42.4, "with_defects": 22.6}, "at 600 K": {"pure": 27.0, "with_defects": 16.5}, "with boundaries that limit free paths to 20 nm, at 300 K": {"pure": 8.64, "with_defects": 6.4}, "with boundaries that limit free paths to 100 nm, at 300 K": {"pure": 19.9, "with_defects": 11.5}, "with boundaries that limit free paths to 1000 nm, at 300 K": {"pure": 37.5, "with_defects": 17.6}}, "below_which_half_of_the_heat_is_carried_by_relaxation_times_at_300_K": {"frequency_THz": {"pure": 1.7}, "free_path_nm": {"pure": 270}}, "mean_scattering_rates_of_phonons_at_300_K_per_ns": {"0.5 THz": {"by_the_defects": 0.22, "by_their_mass_alone": 0.00064, "by_their_bonds_alone": 0.22, "in_the_pure_crystal": 0.72}, "1 THz": {"by_the_defects": 5.4, "by_their_mass_alone": 0.011, "by_their_bonds_alone": 5.4, "in_the_pure_crystal": 3.2}, "1.5 THz": {"by_the_defects": 92, "by_their_mass_alone": 0.075, "by_their_bonds_alone": 94, "in_the_pure_crystal": 8.7}, "2 THz": {"by_the_defects": 95, "by_their_mass_alone": 0.56, "by_their_bonds_alone": 110, "in_the_pure_crystal": 21}, "3 THz": {"by_the_defects": 69, "by_their_mass_alone": 2.3, "by_their_bonds_alone": 71, "in_the_pure_crystal": 58}, "4 THz": {"by_the_defects": 15, "by_their_mass_alone": 1.3, "by_their_bonds_alone": 16, "in_the_pure_crystal": 55}}}, "lowest_resonance": {"frequency_THz": 1.7}, "the_guest's_neighbours": [{"to": "1 Ge", "distance_Å": 2.43, "stretching_constant_eV_per_Å2": 7.3}, {"to": "3 Ge", "distance_Å": 2.46, "stretching_constant_eV_per_Å2": 5.7}], "Ge's_neighbours_in_the_pure_crystal": [{"to": "4 Ge", "distance_Å": 2.46, "stretching_constant_eV_per_Å2": 6.8}], "principal_stiffnesses_against_moving_that_atom_alone_eV_per_Å2": {"Mn": [8.3, 8.3, 10.4], "Ge in the pure crystal": [11.7, 11.7, 11.7]}}, "HSE06": {"no_result": "By the symmetry of its structure in HSE06, some of the guest's principal stiffnesses should be equal, but they came out 33% apart. So the force constants that HSE06 takes from r²SCAN don't fit that structure, and no values are given."}, "PBEsol": {"mean_conductivity_at_300_K_W_per_m_K": {"pure": 48.4, "1e17 per cm³": 48.2, "1e18 per cm³": 46.8, "1e19 per cm³": 39.0, "1e20 per cm³": 22.2, "1e21 per cm³": 8.03}, "defects_per_cm3_that_lower_it_by": {"a tenth": 3.7e+18, "half": 7.7e+19}, "with_1e20_defects_per_cm3": {"fall_at_300_K_percent": 54, "added_thermal_resistivity_at_300_K_m_K_per_kW": 24, "conductivity_at_300_K_with_part_of_the_scattering_W_per_m_K": {"the change of mass alone": 47.6, "the change of the bonds alone": 22.1}, "other_conductivities_W_per_m_K": {"at 200 K": {"pure": 77.1, "with_defects": 29.7}, "at 400 K": {"pure": 35.0, "with_defects": 18.0}, "at 600 K": {"pure": 21.8, "with_defects": 12.9}, "with boundaries that limit free paths to 20 nm, at 300 K": {"pure": 7.3, "with_defects": 5.37}, "with boundaries that limit free paths to 100 nm, at 300 K": {"pure": 16.0, "with_defects": 9.22}, "with boundaries that limit free paths to 1000 nm, at 300 K": {"pure": 30.3, "with_defects": 13.8}}, "below_which_half_of_the_heat_is_carried_by_relaxation_times_at_300_K": {"frequency_THz": {"pure": 1.4}, "free_path_nm": {"pure": 370}}, "mean_scattering_rates_of_phonons_at_300_K_per_ns": {"0.5 THz": {"by_the_defects": 0.43, "by_their_mass_alone": 0.00083, "by_their_bonds_alone": 0.43, "in_the_pure_crystal": 0.77}, "1 THz": {"by_the_defects": 15, "by_their_mass_alone": 0.015, "by_their_bonds_alone": 16, "in_the_pure_crystal": 3.5}, "1.5 THz": {"by_the_defects": 140, "by_their_mass_alone": 0.13, "by_their_bonds_alone": 140, "in_the_pure_crystal": 12}, "2 THz": {"by_the_defects": 91, "by_their_mass_alone": 0.97, "by_their_bonds_alone": 93, "in_the_pure_crystal": 34}, "3 THz": {"by_the_defects": 72, "by_their_mass_alone": 2.6, "by_their_bonds_alone": 72, "in_the_pure_crystal": 80}, "4 THz": {"by_the_defects": 10, "by_their_mass_alone": 0.56, "by_their_bonds_alone": 12, "in_the_pure_crystal": 99}}}, "lowest_resonance": {"frequency_THz": 1.4}, "the_guest's_neighbours": [{"to": "3 Ge", "distance_Å": 2.4, "stretching_constant_eV_per_Å2": 6.4}, {"to": "1 Ge", "distance_Å": 2.42, "stretching_constant_eV_per_Å2": 6.8}], "Ge's_neighbours_in_the_pure_crystal": [{"to": "4 Ge", "distance_Å": 2.47, "stretching_constant_eV_per_Å2": 6.6}], "principal_stiffnesses_against_moving_that_atom_alone_eV_per_Å2": {"Mn": [9.2, 9.2, 10.2], "Ge in the pure crystal": [10.9, 10.9, 10.9]}}}, "agreement": "At 300 K, 1e20 of these defects per cm³ lower the mean conductivity by 52% in r²SCAN and 54% in PBEsol. So the methods roughly agree on the added resistivity, whose largest value is 1.30 times the smallest. Beside that of the Ge that it replaces, the guest's mean stiffness is 23% lower in r²SCAN and 13% lower in PBEsol. In r²SCAN and PBEsol the change of the bonds alone scatters more than that of mass. The lowest resonance is at 1.7 THz in r²SCAN and 1.4 THz in PBEsol.", "structure": {"host": {"cell_in_Å": {"r²SCAN": {"a": 5.68}, "HSE06": {"a": 5.675}, "PBEsol": {"a": 5.701}}, "sites_in_r²SCAN": [["Ge", "8a", 0.125, 0.125, 0.125]], "origin_choice": 2, "starting_structure": "a measured one from the Crystallography Open Database"}, "the_guest's_place_in_r²SCAN_as_fractions_of_the_cell": [0.122, 0.127, 0.128], "nearby_atoms_in_r²SCAN_in_Å_from_the_guest_with_x_along_a_and_y_in_the_plane_of_a_and_b": [["Mn", 0.0, 0.0, 0.0], ["Ge", -1.4, 1.41, 1.4], ["Ge", 1.45, -1.45, 1.37], ["Ge", 1.44, 1.37, -1.45], ["Ge", -1.36, -1.45, -1.45], ["Ge", -2.81, -2.84, -0.02], ["Ge", 2.84, 2.81, -0.02], ["Ge", 0.02, 2.82, -2.84], ["Ge", -2.81, -0.02, -2.84], ["Ge", 0.02, -2.84, 2.81], ["Ge", 2.84, -0.02, 2.81], ["Ge", -0.03, 2.84, 2.84], ["Ge", -2.84, 0.03, 2.84], ["Ge", -2.84, 2.84, 0.02], ["Ge", 0.01, -2.87, -2.88], ["Ge", 2.87, -0.01, -2.87], ["Ge", 2.87, -2.87, -0.01]]}, "notes": {"on all the methods": ["These values are for this defect alone, spread at random, with no clusters or precipitates. The higher concentrations may be far more than the crystal can dissolve.", "Scattering by the defect's spin, or by its hopping between equivalent distortions, is left out.", "Spin–orbit coupling is left out.", "In r²SCAN, the added resistivity at 1e20 per cm³ changes by 2.3% without the finest mesh of wavevectors, by relaxation times, and by 12% if the second neighbours' own force constants come from the strain alone.", "In the small supercell, one k-point leaves a force of up to 0.28 eV/Å in r²SCAN on the structure that was relaxed with several. So the defect feels its periodic images strongly there, and the other methods' differences from r²SCAN are less sure.", "The pure crystal's band gap closes, or nearly so, at Γ in PBEsol. The supercells' k-points avoid Γ, and have a gap.", "The pure crystal's own force constants and scattering rates were calculated once beforehand, in 178 core-hours, which the runs below leave out."]}, "run_times": ["r²SCAN relaxation in VASP, 3 runs (64 to 216 atoms): 1,054 to 3,545 s each on 32 vCPUs (AMD EPYC, Intel Xeon).", "r²SCAN relaxation in VASP (64 atoms): 422 s on 16 vCPUs (AMD EPYC).", "r²SCAN force constants in VASP, 2 runs (64 atoms): 870 to 2,049 s each on 16 vCPUs (AMD EPYC).", "the change in the force constants, and the supercell's stability, 4 runs: 1 to 2 s each on 4 vCPUs (AMD EPYC).", "r²SCAN force constants in VASP, 3 runs (216 atoms): 2,590 to 2,913 s each on 32 vCPUs (AMD EPYC).", "the T-matrix, and the Boltzmann equation in phono3py, 3 runs: 246 to 356 s each on 16 vCPUs (AMD EPYC).", "the scattering's phase shifts, for any resonances, 3 runs: 65 to 76 s each on 16 vCPUs (AMD EPYC).", "HSE06 relaxation in VASP (64 atoms): 1,219 s on 16 vCPUs (Intel Xeon).", "HSE06 single point, with the orbitals' phases, in VASP (64 atoms): 489 s on 16 vCPUs (Intel Xeon).", "HSE06 force constants in VASP, 3 runs (64 atoms): 1,430 to 1,823 s each on 16 vCPUs (AMD EPYC, Intel Xeon).", "PBEsol relaxation in VASP (64 atoms): 266 s on 16 vCPUs (Intel Xeon).", "PBEsol force constants in VASP (64 atoms): 725 s on 16 vCPUs (Intel Xeon)."]}